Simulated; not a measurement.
{"formula": "RbAg2FeV2O8", "space_group": "P-3", "property": "band gap", "method": {"name": "HSE06, without phonons or spin–orbit coupling", "program": "dft", "known_error": "In our tests on 44 magnetic insulators of 3d metals, HSE06 missed the measured gap, mostly an edge of absorption, by 0.7 eV on average, and was usually too wide."}, "notes": ["Whether the gap is direct is judged in the zone of the magnetic cell, which is twice as large as the crystal's primitive cell and folds its bands.", "Excitations within a partly filled d shell can absorb light far below this gap.", "The remaining notes are on the crystal's structure and ground state.", "r²SCAN+U can choose the wrong magnetic order, or give one to a crystal that really has none."], "structure": {"cell": {"a": 5.465, "c": 7.428}, "sites": [["Rb", "1a", 0, 0, 0], ["Ag", "2d", "1/3", "2/3", 0.2673], ["Fe", "1b", 0, 0, 0.5], ["V", "2d", "1/3", "2/3", 0.7304], ["O", "2d", "1/3", "2/3", 0.9534], ["O", "6g", 0.0787, 0.332, 0.6572]], "relaxed_in": "r²SCAN+U (U = 2.5 eV on Fe and 1 eV on V)", "starting_structure": "a calculated one from the Materials Project"}, "values": {"band_gap_eV": 3.21, "gap_type": "indirect", "least_direct_gap_eV": 3.27, "sizes_of_the_largest_moments_within_atomic_spheres_μB": {"Fe": 4.08}}, "measured": ["Measured: ordered moment 3.3 μB (for Fe, 1.5 K, neutron powder diffraction)."], "ground_state": {"method": "r²SCAN+U", "program": "dft", "energy_above_hull_meV_per_atom": 0, "band_gap_eV": 2.16, "magnetic_order": "antiferromagnetic"}, "run_times": {"this_property": ["HSE06 single point with band energies (28 atoms, 24 k-points, bands at 6 k-points, spin-polarised): 1.9 min on 16 vCPUs (AMD EPYC)."]}}